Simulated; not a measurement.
{"formula": "TlSbO3", "space_group": "R-3", "property": "electric field gradients and quadrupole couplings", "method": {"name": "r²SCAN+rVV10", "program": "dft", "known_error": "In our tests on 74 crystals, 83 quadrupole couplings of various elements lay typically 10% from the measured ones, and within 25% four times in five, though small ones can be far off."}, "notes": ["The gradients are for atoms at rest. Vzz is the tensor's principal value of largest size. A coupling is the size of eQVzz/h, for the isotope's tabulated quadrupole moment Q (Stone, IAEA, INDC(NDS)-0833, 2021).", "Spin–orbit coupling is left out, which can move the gradients at and beside Tl and Sb. In our tests it moved some heavy elements' by next to nothing, and Bi's in Bi₂Se₃ by over half.", "We haven't compared a gradient at Tl with measurement, so the known error doesn't cover it.", "The remaining notes are on the crystal's structure and ground state.", "The gap in r²SCAN+rVV10 is typically 20 to 30% too narrow, by our tests."], "structure": {"cell": {"a": 5.322, "c": 21.064}, "sites": [["Tl", "6c", 0, 0, 0.1248], ["Sb", "6c", 0, 0, 0.3335], ["O", "18f", -0.0001, 0.381, 0.0526]], "relaxed_in": "r²SCAN+rVV10", "starting_structure": "a calculated one from the Materials Project"}, "values": {"sites": {"Tl": {"Vzz_1e21_V_per_m2": -11.4, "asymmetry": 0.0}, "Sb": {"Vzz_1e21_V_per_m2": 4.16, "asymmetry": 0.0, "Vzz_axis": "along c", "isotope": "121Sb", "quadrupole_coupling_size_MHz": 54.6, "highest_NQR_line_MHz": 16.4}, "O": {"Vzz_1e21_V_per_m2": -8.93, "asymmetry": 0.77, "isotope": "17O", "quadrupole_coupling_size_MHz": 5.53, "highest_NQR_line_MHz": 1.52}}}, "ground_state": {"method": "r²SCAN+rVV10", "program": "dft", "energy_above_hull_meV_per_atom": 0, "magnetic_order": "none"}, "notes_on_the_results": {"notes": ["By Löwdin's projections, Sb's p orbital along the axis of Vzz holds 0.58 electrons, and the two across it 0.59 each on average. These counts move charge from anions to cations, so they compare only between sites with like neighbours, and to about 0.03 electron. In our tests an imbalance of under 0.2 electron followed the gradient poorly."]}, "run_times": {"this_property": ["r²SCAN+rVV10 single point with electric field gradients (10 atoms, 245 k-points): 14 s on 4 vCPUs (AMD EPYC).", "r²SCAN+rVV10 single point (10 atoms, 245 k-points): 19 s on 4 vCPUs (AMD EPYC).", "Together these used 2.2 vCPU-minutes."]}}